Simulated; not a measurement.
{"formula": "BaIn2O4", "space_group": "Pnma", "property": "Seebeck coefficient against doping and temperature", "of": {"carriers": "electrons"}, "method": {"name": "Boltzmann equation at a constant relaxation time, on r²SCAN's bands with spin–orbit coupling", "program": "The DFT code and BoltzTraP2 26.3.1", "known_error": "In our only tests with gaps over 1 eV in r²SCAN, on three oxides and TiCoSb, whose gaps reach 2.2 eV, it fell short of all 14 measured coefficients, typically by a third. Our checks add no k-points between the lines that a note describes, so a value can occasionally be off by several times what they show, above all where many bands cross near an edge, as in a supercell."}, "notes": ["Each mass is that of one parabolic band with as many electrons and the same conductivity or Seebeck coefficient.", "The values without an axis are for grains of all orientations side by side.", "While one sign of carrier conducts, the coefficient depends on how the relaxation time changes with energy, and not on its length. The second set of values has scattering in proportion to the density of states, which in doped crystals missed measurements by more, nearly always falling short, and sometimes had the wrong sign.", "The highest power factor is sought among the dopings of 10¹⁷ to 10²¹ per cm³ that give the coefficient the carriers' own sign, and leave the Fermi level within 0.5 eV of the gap.", "Doping only moves the Fermi level in the static crystal's bands, which is crude at 10²¹ per cm³. Phonon drag and polarons are left out, and whether the crystal can be so doped or so heated isn't calculated.", "The remaining notes are on the crystal's structure and ground state.", "The gap in r²SCAN is typically 20 to 30% too narrow, by our tests."], "structure": {"cell": {"a": 10.158, "b": 3.328, "c": 11.761}, "sites": [["Ba", "4c", 0.2451, 0.25, 0.1514], ["In", "4c", 0.0701, 0.25, 0.3906], ["In", "4c", 0.0793, 0.25, 0.8937], ["O", "4c", 0.0716, 0.25, 0.5744], ["O", "4c", 0.2934, 0.25, 0.8471], ["O", "4c", 0.3857, 0.25, 0.5153], ["O", "4c", 0.4786, 0.25, 0.2825]], "relaxed_in": "r²SCAN", "starting_structure": "a calculated one from the Alexandria database"}, "values": {"net_doping_per_cm3": [1e+18, 1e+19, 1e+20, 1e+21], "seebeck_coefficient_microvolt_per_K": {"300 K": [-329, -148, -42, null], "600 K": [-420, -228, -81, null], "900 K": [-475, -281, -114, null]}, "seebeck_coefficient_with_scattering_by_density_of_states_microvolt_per_K": {"300 K": [-284, -109, -25, null], "600 K": [-370, -181, -50, null], "900 K": [-422, -230, -74, null]}, "seebeck_coefficient_by_axis_microvolt_per_K": {"a": {"300 K": [-329, -148, -44, null], "600 K": [-421, -230, -83, null], "900 K": [-478, -283, -116, null]}, "b": {"300 K": [-328, -147, -41, null], "600 K": [-418, -227, -80, null], "900 K": [-474, -280, -114, null]}, "c": {"300 K": [-329, null, -41, null], "600 K": [-420, -228, -78, null], "900 K": [-474, -279, -111, null]}}, "conductivity_over_relaxation_time_1e18_per_ohm_m_s": {"300 K": [0.1, 0.98, 8.7, null], "600 K": [0.095, 0.94, 8.7, null], "900 K": [0.092, 0.91, 8.5, null]}, "conductivity_over_relaxation_time_by_axis_1e18_per_ohm_m_s": {"a": {"300 K": [0.1, 0.98, 9.0, null], "600 K": [0.096, 0.95, 9.0, null], "900 K": [0.093, 0.93, 8.9, null]}, "b": {"300 K": [0.11, 1.1, 9.6, null], "600 K": [0.11, 1.1, 9.5, null], "900 K": [0.1, 1.0, 9.4, null]}, "c": {"300 K": [0.086, null, 7.6, null], "600 K": [0.083, 0.82, 7.5, null], "900 K": [0.079, 0.79, 7.3, null]}}, "fermi_level_above_the_conduction_band_bottom_eV": {"300 K": [-0.03, 0.05, 0.26, null], "600 K": [-0.12, 0.01, 0.25, null], "900 K": [-0.23, -0.04, 0.24, null]}, "conductivity_mass_in_electron_masses": {"300 K": [0.28, 0.29, 0.32, null], "600 K": [0.3, 0.3, 0.33, null], "900 K": [0.31, 0.31, 0.33, null]}, "seebeck_mass_in_electron_masses": {"300 K": [0.28, 0.28, 0.3, null], "600 K": [0.28, 0.28, 0.3, null], "900 K": [0.29, 0.29, 0.3, null]}, "highest_power_factor_over_relaxation_time_1e10_W_per_m_K2_s": {"300 K": 2.1, "600 K": 6.1, "900 K": 11}, "doping_at_that_power_factor_per_cm3": {"300 K": 1e+19, "600 K": 4e+19, "900 K": 8e+19}, "seebeck_coefficient_at_that_power_factor_microvolt_per_K": {"300 K": -135, "600 K": -125, "900 K": -130}, "gap_of_these_bands_eV": 2.5}, "ground_state": {"method": "r²SCAN", "program": "dft", "energy_above_hull_meV_per_atom": 0, "magnetic_order": "none"}, "notes_on_the_results": {"notes": ["The bands have a gap of 2.50 eV, against a gap of 2.50 eV without spin–orbit coupling.", "Within 0.3 eV of their bottom, the conduction bands have minima at Γ (one valley).", "The sums count the calculated bands' states within 1.2 eV of the band edges, with BoltzTraP2's limit on the Fermi function's argument (fd._FD_XMAX) set to 60. For the second set, our script finds the mean squared velocity at each energy in bins of 0.005 meV, on up to eight randomly shifted k-meshes.", "BoltzTraP2 interpolated the bands from 249 k-points that symmetry leaves distinct, and misses further points near the edges by about 3 meV. The crystal's lattice planes lie up to 11.8 Å apart, so each k-point near a band edge was put on a line of 12 across the zone, at right angles to those planes. As a check, the sums were repeated with lines of half as many, and with a Fourier series that is smoother from one line to the next, each time with other random shifts. That changes the given tables of Seebeck coefficients and conductivities by 5% or less, with a coefficient's size taken as at least 86 μV/K and at most 500. Any that it changes by over 5%, or doesn't give, is null, as is an axis's coefficient wherever its conductivity is. So is any mass or power factor that rests on one, or itself changes by over 10%, or whose best doping isn't settled.", "A Seebeck coefficient is also null where the Fermi level would lie over 0.5 eV beyond the gap, which wasn't calculated."]}, "run_times": {"this_property": ["r²SCAN+SOC single point with band energies, 3 runs (28 atoms, 24 k-points): from 41 s (bands at 14 k-points) to 98 s (bands at 90 k-points) on 16 vCPUs (Intel Xeon), summing to 3.4 min.", "r²SCAN+SOC single point with band energies (28 atoms, 24 k-points, bands at 163 k-points): 4.5 min on 16 vCPUs (Intel Xeon).", "BoltzTraP2, band interpolation and Boltzmann transport, 3 runs (28 atoms, 26 bands): from 15 s (249 irreducible k-points) to 17 s (152 irreducible k-points) on 4 vCPUs (AMD EPYC), summing to 47 s.", "BoltzTraP2, band interpolation and search for valleys (28 atoms, 26 bands, 92 irreducible k-points): 3 s on 4 vCPUs (Intel Xeon).", "Together these used 2.1 vCPU-hours."]}}